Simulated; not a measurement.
{"formula": "KFeAs2O7", "space_group": "P-1", "property": "band gap and magnetic moments under pressure", "method": {"name": "r²SCAN+U (U = 2.5 eV on Fe), from cells of slightly less and more volume with the shape and atoms relaxed, at 0 K", "program": "dft", "known_error": "In our tests of r²SCAN on nine mostly stiff crystals without moments, the gap's dE/d ln V was on average 1.0 eV from the measured one and its dE/dP 7 meV per GPa, though a soft crystal's error per GPa can be many times that, and those tests say nothing of a magnet's slopes."}, "notes": ["The remaining notes are on the crystal's structure and ground state.", "In our tests on oxides, the gap in r²SCAN with a U missed measured ones by 0.5 eV on average, and was about as often too wide as too narrow.", "r²SCAN+U can choose the wrong magnetic order, or give one to a crystal that really has none."], "caution": "Some of these results are doubtful; see the notes after them.", "structure": {"cell": {"a": 7.668, "b": 8.411, "c": 10.145, "alpha": 89.38, "beta": 89.68, "gamma": 73.73}, "sites": [["K", "2i", 0.1581, 0.4612, 0.1753], ["K", "2i", 0.1816, 0.9406, 0.3252], ["Fe", "2i", 0.234, 0.7342, 0.9069], ["Fe", "2i", 0.2335, 0.2289, 0.5995], ["As", "2i", 0.125, 0.6654, 0.6038], ["As", "2i", 0.1549, 0.1468, 0.9231], ["As", "2i", 0.4381, 0.3234, 0.8551], ["As", "2i", 0.4504, 0.7958, 0.6331], ["O", "2i", -0.0012, 0.7119, 0.9911], ["O", "2i", 0.0031, 0.2169, 0.5134], ["O", "2i", 0.0798, 0.7789, 0.7421], ["O", "2i", 0.1055, 0.181, 0.7633], ["O", "2i", 0.1063, 0.4746, 0.621], ["O", "2i", 0.1875, 0.9556, 0.9809], ["O", "2i", 0.2716, 0.4978, 0.8725], ["O", "2i", 0.3319, 0.9802, 0.5746], ["O", "2i", 0.3333, 0.2623, 0.419], ["O", "2i", 0.3498, 0.6535, 0.558], ["O", "2i", 0.3617, 0.6673, 0.0891], ["O", "2i", 0.366, 0.1827, 0.9562], ["O", "2i", 0.4478, 0.7592, 0.796], ["O", "2i", 0.4531, 0.2456, 0.702]], "relaxed_in": "r²SCAN+U (U = 2.5 eV on Fe)", "starting_structure": "a calculated one from the Materials Project"}, "values": {"gap_slope_with_pressure_meV_per_GPa": 11.1, "gap_slope_with_log_volume_eV": -0.47, "least_direct_gap_slope_with_log_volume_eV": null, "log_moment_slope_with_log_volume": -0.01, "hydrostatic_bulk_modulus_GPa": 42.5}, "ground_state": {"method": "r²SCAN+U", "program": "dft", "energy_above_hull_meV_per_atom": 0, "band_gap_eV": 3.02, "magnetic_order": "ferrimagnetic"}, "notes_on_the_results": {"notes": ["With 2% less and more volume (steps of 0.02 in ln V), and the shape and atoms relaxed, in the same magnetic order, the pressure changes by +0.90 and −0.80 GPa, which is a bulk modulus of 42.5 GPa. Each 1% of volume changes a by 0.27%, b by 0.38% and c by 0.39%, and the angles too.", "The r²SCAN+U gap changes by +7 meV when squeezed and by −12 meV when stretched, so dE/d ln V is −0.47 eV and dE/dP is 11.1 meV per GPa. The two sides differ, so that slope is rough.", "The least direct gap changes by +9 meV when squeezed and by −17 meV when stretched. Those make no single slope. The squeezed side alone gives a dE/d ln V of −0.44 eV and the stretched side −0.86, and neither counts as a result.", "The integral of the spin density's size, which is 0.45 μB per atom, changes by +0.01% when squeezed and by −0.01% when stretched, so d ln m/d ln V is −0.01.", "A slope of under 1 eV in the volume is within the method's error, so even its sign is unsure.", "The remaining notes are on the crystal's structure and ground state.", "Its opposed Fe moments are equal, as in an antiferromagnet, and it counts as ferrimagnetic only because no symmetry relates their sites."]}, "run_times": {"this_property": ["r²SCAN+U relaxation in a fixed cell, 9 runs (44 atoms, 64 k-points, spin-polarised): from 93 s (4 steps) to 7.0 min (6 steps) on 16 vCPUs, summing to 26 min.", "r²SCAN+U single point with band energies, 3 runs (44 atoms, 64 k-points, spin-polarised): from 57 s (bands at 39 k-points) to 83 s (bands at 71 k-points) on 16 vCPUs (AMD EPYC), summing to 3.6 min.", "Together these used 8.0 vCPU-hours."]}}